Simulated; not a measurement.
{"step": "cyclo[C(CHCH)CHCHCHCH]* → cyclo[C(CHC)CHCHCHCH]* + H*", "face": "Ni(111)", "about": "Part of a network of reactions for the thermal atomic layer deposition of Ni on itself. The slab was cut from the crystal at rev-vdW-DF2's lattice (a = 3.497 Å), and is 6.1 Å thick, with its lowest 50% of atoms held. It's a magnet in rev-vdW-DF2, with up to 0.7 μB on an atom, and the learned potentials that proposed its structures take no spin. In rev-vdW-DF2's tests of this slab with Cl, CO and an adatom, a finer k-mesh than the energies' moved an energy of adsorption by up to 0.01 eV (0.8%), a wider cell (where the site was the same) by 0.007 eV (0.4%), and more held layers by 0.01 eV (0.6%), where the percentages are of those energies' mean size. r²SCAN+rVV10 makes the clean slab a stronger magnet than rev-vdW-DF2 does (0.81 μB an atom against 0.65), and can stand apart on it: counted from CH₄ and H₂, it puts a C atom 0.48 eV higher, against at most 0.13 on the pure metals without spin.", "method": "Plane-wave PAW DFT in our DFT code. rev-vdW-DF2 made the structures and vibrations, from starts that learned potentials proposed, and r²SCAN+rVV10, optB88-vdW and RPBE are single points on those structures. optB88-vdW is close kin to rev-vdW-DF2, so their agreement shows little, and RPBE has no dispersion, so it binds large fragments too weakly. A star marks what is adsorbed. Each fragment is alone in its cell on a clean face, where a film that grows is crowded and rough. Energies are electronic, with no zero-point energy unless they say so. The slab is Ni64, with its lowest 32 atoms held, in a cell of 0.85 nm² by 22.5 Å, with a dipole correction. Its k-mesh is 2×2 shifted for structures and 3×3 shifted for energies, which are extrapolated from a Gaussian smearing of 0.2 eV. Each energy had a search for lower electronic states. rev-vdW-DF2's also tested for a magnet, and the other methods have spin only where it found one. Wavenumbers are with the slab held still, so by the reduced mass the stretch of a bond to one of its atoms is too low, by up to about half where that atom is much the lighter. Reactants and products are each at their lowest found, and apart, from runs that aren't among those timed here. Atoms count as bonded within 1.22 times the sum of their covalent radii plus 0.1 Å, and hollows of different stacking aren't told apart.", "search": "The learned potential PET-MAD began 18 scans and 40 guesses with the bonds half made, and refined the lowest, which it also tried at 24 other places. Another learned potential climbed from 32 copies of the lowest tops. DFT tried 2 of the lowest paths, and a lower one may exist. Moves between sites and conformers are taken to be faster than the step. One calculator jumped between all these structures, which is the likely cause of any warning on its trajectory's energy.", "known_errors": ["Against 15 barriers of small molecules on Ru, Rh, Ir and NiAl, derived from measurements (three are those of functionals that match molecular beams, one of them RPBE), the mean absolute error was 0.41 eV (46% of the mean size) in rev-vdW-DF2, 0.50 (55%) in r²SCAN+rVV10, 0.35 (39%) in optB88-vdW and 0.16 (18%) in RPBE. On average rev-vdW-DF2 put the 7 from the gas 0.56 eV (77%) too low, the 5 splittings on the surface 0.29 eV (31%) too low and the 3 recombinations 0.28 eV (22%) too high. In rev-vdW-DF2, 29 differences between them of over 0.2 eV (0.87 on average) were 58% off, and 86% had the right sign. So rev-vdW-DF2 missed our pass mark (0.2 eV and 25%, with differences under 50% off and 85% right in sign). RPBE met it. Trends between faces are barely tested. No measured case had a halogen, a precursor or a large ligand, or was on Mo or a silicide.", "A random 162 steps were searched again on PET-MAD alone, about three times as hard and from another seed. In rev-vdW-DF2 its top was over 0.1 eV lower (about 14% of a typical barrier) in 24, and that much higher in 11. Only 10 of the lower ones were converged saddles that lead to the products, and those were at most 0.5 eV lower.", "As a test of the program alone, VASP made r²SCAN+rVV10 single points on the same structures for 1099 steps of smaller fragments without spin. Its barriers differed from our DFT code's by a mean 0.004 eV (0.6% of their mean size), and by at most 0.03."], "outcome": "The top is a saddle that was converged on DFT's forces, with a negative curvature along its mode. DFT relaxations from its two sides gave the structures before and after it. Those could stop at 0.05 eV/Å, so either may be a shelf and no true minimum.", "top_above_the_reactants_eV": {"rev-vdW-DF2": 0.58, "r²SCAN+rVV10": 0.62, "optB88-vdW": 0.61, "RPBE": 0.64, "range": "0.06 eV, 10% of their mean size (0.04 eV without RPBE)"}, "reaction_energy_eV": {"rev-vdW-DF2": -0.04, "r²SCAN+rVV10": 0.05, "optB88-vdW": -0.01, "RPBE": 0.02, "range": "0.09 eV, of values near zero (0.09 eV without RPBE)", "signs": "differ"}, "rates": {"about": "By transition-state theory, at kT/h over the highest in free energy of the top and the two sides, with no tunnelling, diffusion or count of equivalent paths. Where two fragments meet, a constant is per site, and is to be multiplied by both coverages. The adsorbate's atoms vibrate harmonically on a rigid slab, with imaginary modes and those under 50 cm⁻¹ raised to that, which understates the entropy of what is loosely bound.", "°C": [200, 300, 400], "forward": {"rev-vdW-DF2_zero_point_change_to_the_top_eV": -0.12, "rev-vdW-DF2_prefactor_over_the_top_at_300_°C_per_s": "1.0e+13", "log10_rate_constant_per_s": {"rev-vdW-DF2": [8.1, 9.0, 9.6], "r²SCAN+rVV10": [7.6, 8.6, 9.3], "optB88-vdW": [7.7, 8.7, 9.4], "RPBE": [7.4, 8.4, 9.2], "range": [0.7, 0.6, 0.4], "range_without_RPBE": [0.5, 0.4, 0.3]}}, "backward": {"rev-vdW-DF2_zero_point_change_to_the_top_eV": -0.03, "rev-vdW-DF2_prefactor_over_the_top_at_300_°C_per_s": "1.5e+13", "log10_rate_constant_per_s": {"rev-vdW-DF2": [6.9, 8.1, 8.9], "r²SCAN+rVV10": [7.4, 8.4, 9.2], "optB88-vdW": [6.8, 8.0, 8.8], "RPBE": [6.8, 8.0, 8.8], "range": [0.6, 0.4, 0.4], "range_without_RPBE": [0.6, 0.4, 0.4]}}}, "in_rev-vdW-DF2": {"apart": {"cyclo[C(CHCH)CHCHCHCH]*": "C to 3 Ni; C to 1 Ni (×6)", "cyclo[C(CHC)CHCHCHCH]*": "C to 3 Ni; C to 1 Ni (×6)", "H*": "H to 3 Ni"}, "along_the_path": {"before": {"eV_against_the_top_on_the_structures_mesh": -0.58, "parting_C1–H2_Å": 1.13, "bonded": "C to 3 Ni; C to 1 Ni (×6)"}, "top": {"eV_against_the_top_on_the_structures_mesh": 0.0, "parting_C1–H2_Å": 1.77, "bonded": "C to 3 Ni; H to 1 Ni; C to 1 Ni (×6)"}, "after": {"eV_against_the_top_on_the_structures_mesh": -0.65, "parting_C1–H2_Å": 3.04, "bonded": "C to 3 Ni; H to 3 Ni; C to 1 Ni (×6)"}}, "at_the_top": {"bonds_to_the_slab_Å": {"C1–Ni(s)": [1.84, 1.85, 1.94], "H2–Ni(s)": [1.49], "C3–Ni(s)": [2.05], "C5–Ni(s)": [2.31], "C6–Ni(s)": [2.01], "C8–Ni(s)": [2.11], "C10–Ni(s)": [2.11], "C12–Ni(s)": [1.99]}, "own_bonds_Å": {"C1–C3": 1.42, "C3–C5": 1.46, "C5–C6": 1.47, "C6–C8": 1.46, "C8–C10": 1.44, "C5–C12": 1.45, "C10–C12": 1.47}, "bader_charge_e": -0.75, "bader_charges_e": {"C1": -0.39, "C3": -0.07, "C5": -0.07, "C6": -0.12, "C8": -0.11, "C10": -0.12, "C12": -0.11}, "work_function_eV": {"clean": 5.33, "with_it": 4.23}, "d_band_centre_of_the_bonded_atoms_when_clean_eV": -1.46, "moment_of_the_cell_μB": {"clean": 41.45, "with_it": 38.9}, "largest_move_of_a_slab_atom_Å": 0.19, "wavenumbers_cm-1": "712i 74 135 181 267 304 310 345 410 449 503 563 567 589 685 720 744 756 773 797 849 875 956 965 1021 1117 1164 1185 1251 1288 1306 1342 1370 1856 3023 3060 3070 3085 3097", "structure_Å": "C1 0.00 0.00 1.24; H2 -1.55 0.74 1.65; C3 0.13 -1.17 2.02; H4 -0.69 -1.53 2.66; C5 1.36 -1.95 1.99; C6 1.41 -3.41 2.06; H7 0.62 -4.00 2.52; C8 2.82 -3.80 2.11; H9 3.16 -4.76 2.52; C10 3.63 -2.61 2.08; H11 4.64 -2.55 2.48; C12 2.73 -1.45 2.00; H13 2.99 -0.47 2.39; Ni(s) 1.17 0.78 0.05; Ni(s) -1.33 0.74 0.18; Ni(s) -0.12 -1.50 0.01; Ni(s) 2.42 -1.36 0.03; Ni(s) 1.14 -3.61 0.08; Ni(s) 3.64 -3.55 0.19"}}, "run_times": ["a search for a fragment's poses with the learned potential PET-MAD (77 atoms): 748 s on 16 vCPUs (AMD EPYC).", "a search for a step's saddles with the learned potential PET-MAD (77 atoms): 532 s on 16 vCPUs (Intel Xeon).", "rev-vdW-DF2 search for a saddle and its ends in our DFT code, with the learned potential PET-MAD choosing the steps (77 atoms): 1,095 s on 16 vCPUs (Intel Xeon).", "rev-vdW-DF2 relaxation of a slab in our DFT code (64 atoms): 78 s on 16 vCPUs (AMD EPYC).", "rev-vdW-DF2 single point on a slab in our DFT code, with a search for lower electronic states, 3 runs (64 to 77 atoms): 145 to 320 s each on 16 vCPUs (AMD EPYC, Intel Xeon).", "r²SCAN+rVV10 single point on a slab in our DFT code, with a search for lower electronic states, 2 runs (64 to 77 atoms): 533 to 550 s each on 16 vCPUs (AMD EPYC, Intel Xeon).", "optB88-vdW single point on a slab in our DFT code, with a search for lower electronic states, 2 runs (64 to 77 atoms): 158 to 216 s each on 16 vCPUs (AMD EPYC, Intel Xeon).", "RPBE single point on a slab in our DFT code, with a search for lower electronic states, 2 runs (64 to 77 atoms): 221 to 316 s each on 16 vCPUs (Intel Xeon).", "searches for saddles and their ends with a learned potential, and not DFT (77 atoms): 20 s on one shared H100.", "rev-vdW-DF2 force constants of an adsorbate by finite differences in our DFT code, 3 runs (77 atoms): 548 to 1,031 s each on 16 vCPUs (AMD EPYC, Intel Xeon)."]}